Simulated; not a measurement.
{"formula": "GeNTe", "space_group": "C2/m", "property": "electric field gradients and quadrupole couplings", "method": {"name": "r²SCAN+rVV10", "program": "dft", "known_error": "In our tests on 74 crystals, 83 quadrupole couplings of various elements lay typically 10% from the measured ones, and within 25% four times in five, though small ones can be far off."}, "notes": ["The gradients are for atoms at rest. Vzz is the tensor's principal value of largest size. A coupling is the size of eQVzz/h, for the isotope's tabulated quadrupole moment Q (Stone, IAEA, INDC(NDS)-0833, 2021).", "Spin–orbit coupling is left out, which can move the gradients at and beside Te. In our tests it moved some heavy elements' by next to nothing, and Bi's in Bi₂Se₃ by over half."], "caution": "The crystal's structure or ground state is in some doubt; see the notes after the results.", "values": {"sites": {"Ge": {"Vzz_1e21_V_per_m2": -3.43, "asymmetry": 0.03, "isotope": "73Ge", "quadrupole_coupling_size_MHz": 16.2, "highest_NQR_line_MHz": 2.71}, "N": {"Vzz_1e21_V_per_m2": -11.3, "asymmetry": 0.02, "Vzz_axis": "towards a neighbouring N", "isotope": "14N", "quadrupole_coupling_size_MHz": 5.59, "highest_NQR_line_MHz": 4.22}, "Te": {"Vzz_1e21_V_per_m2": -0.72, "asymmetry": 0.22}}}, "structure": {"cell": {"a": 5.959, "b": 5.957, "c": 9.375, "beta": 102.46}, "sites": [["Ge", "4i", 0.2071, 0, 0.3731], ["N", "4i", 0.0927, 0, 0.0229], ["Te", "4i", 0.3069, 0, 0.6674]], "relaxed_in": "r²SCAN+rVV10", "starting_structure": "a calculated one from the Alexandria database"}, "ground_state": {"method": "r²SCAN+rVV10", "program": "dft", "energy_above_hull_meV_per_atom": 170, "magnetic_order": "none"}, "notes_on_the_results": {"notes": ["By Löwdin's projections, N's p orbital along the axis of Vzz holds 1.35 electrons, and the two across it 0.99 each on average. These counts move charge from anions to cations, so they compare only between sites with like neighbours, and to about 0.03 electron. In our tests such counts followed large changes of a gradient, but not always those of about 10%.", "The remaining notes are on the crystal's structure and ground state.", "In r²SCAN+rVV10, a gap as narrow as this crystal's is often half the real one, or less."]}, "run_times": {"this_property": ["r²SCAN+rVV10 single point with electric field gradients (6 atoms, 243 k-points): 15 s on 4 vCPUs (AMD EPYC).", "r²SCAN+rVV10 single point (6 atoms, 243 k-points): 19 s on 4 vCPUs (AMD EPYC).", "Together these used 2.3 vCPU-minutes."]}}